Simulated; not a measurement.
{"formula": "Cs2HgI4", "space_group": "P2_1/m", "property": "orbital make-up of the electronic states", "method": {"name": "r²SCAN+rVV10, with Löwdin's projections of the states", "program": "our DFT code", "known_error": "In our tests on 61 crystals, our DFT code and VASP agreed within 0.05 eV on a centre and 1 point on a share nine times in ten, but another choice of orbitals often changes a share by 10 to 60% of itself, and typically moves a centre by 0.1 eV, or by 0.3 for an early metal's d and 0.7 for a metal's p."}, "notes": ["Our DFT code projects the states on free atoms' orbitals, made orthogonal by Löwdin's method, and our own script averages over energy, so counts and shares are approximate.", "A shell's centre is the mean energy of the middle 80% of its filled states, over all its element's atoms, and its marks are the means around their 10% and 90% points. Its count includes its share of the bonds, so a formally empty shell has one too.", "Energies are from the valence-band top, and states are counted down to −17 eV. A shell may have gaps between its marks, so its centre is a mean and needn't be a level. Weight in a distant band can pull a mark far out, and the centre too.", "The shares of the highest filled and the lowest empty state are means over any states that are degenerate with them. Those within 0.3 eV can differ, since a flatter band nearby can outweigh that state.", "The empty d shell of Cs isn't projected on, so the other atoms' shares take in part of that weight.", "These states are calculated without spin–orbit coupling, which would split Cs 5p, Hg 5d and I 5p.", "The remaining notes are on the crystal's structure and ground state.", "A measured crystal that otherwise matches it is reported with a distortion to a lower symmetry, which the calculated one lacks.", "The gap of a halide in r²SCAN+rVV10 is typically 25 to 35% too narrow, by our tests.", "With spin–orbit coupling a gap in r²SCAN+rVV10 is usually too narrow, so it needn't be nearer the real one than the gap without."], "caution": "Some of these results are doubtful; see the notes after them.", "structure": {"cell": {"a": 7.736, "b": 8.291, "c": 10.994, "beta": 110.5}, "sites": [["Cs", "2e", 0.1578, 0.25, 0.4643], ["Cs", "2e", 0.7075, 0.25, 0.9084], ["Hg", "2e", 0.5906, 0.25, 0.2779], ["I", "2e", 0.2143, 0.25, 0.1364], ["I", "2e", 0.6907, 0.25, 0.5531], ["I", "4f", 0.235, 0.0169, 0.7863]], "relaxed_in": "r²SCAN+rVV10", "starting_structure": "a measured one from the Crystallography Open Database"}, "values": {"filled_shells": {"Cs 5p": {"electrons_per_atom": 6.0, "centre_eV": -7.56, "lower_mark_eV": -7.7, "upper_mark_eV": -7.4}, "Hg 5d": {"electrons_per_atom": 10.0, "centre_eV": -6.15, "lower_mark_eV": -6.2, "upper_mark_eV": -5.5}, "I 5p": {"electrons_per_atom": 5.6, "centre_eV": -1.23, "lower_mark_eV": -2.9, "upper_mark_eV": -0.5}}, "shares_within_0.3_eV_of_the_valence_band_top_percent": {"I 5p": 95, "Hg 5d": 3, "the rest": 2}, "shares_within_0.3_eV_of_the_conduction_band_bottom_percent": {"I 5p": 40, "the rest": 60}, "shares_of_the_highest_filled_state_percent": {"I 5p": 95, "Hg 5d": 4, "the rest": 2}, "shares_of_the_lowest_empty_state_percent": {"I 5p": 35, "the rest": 65}}, "ground_state": {"method": "r²SCAN+rVV10", "program": "our DFT code", "energy_above_hull_meV_per_atom": 0, "magnetic_order": "none"}, "notes_on_the_results": {"notes": ["The highest energy at which Cs 5p holds most of the states is −7.41 eV, and the next band begins 1.15 eV above that.", "The rest of the states lies in shells that aren't named, such as most elements' outer s, or in no orbital, as between the atoms. At the conduction-band bottom it is so large that the named shells are a poor description. Most metals' empty p shells aren't projected on, so their neighbours' counts and shares take in part of that weight.", "The remaining notes are on the crystal's structure and ground state.", "Its volume ends 7% smaller than in the measured structure from which it began, which is beyond the usual error.", "The crystal's relaxation began in space group P2_1 with 14 atoms in the primitive cell, and ended within 0.03 Å of the higher symmetry of space group P2_1/m."]}, "run_times": {"this_property": ["Our DFT code, r²SCAN+rVV10 single point with density of states (14 atoms, 36 k-points, 336-point k-mesh for the density of states): 2.0 min on 16 vCPUs (AMD EPYC)."]}}